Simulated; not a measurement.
{"film": "Ru", "face": "Ru(10-11)", "precursor": "Ru(EtCp)(dmpd)", "co_reactants": ["O2"], "abbreviations": {"dmpd": "2,4-dimethylpentadienyl, C7H11", "Hdmpd": "2,4-dimethyl-1,3-pentadiene, C7H12", "EtCpH": "1-ethylcyclopentadiene, C7H10", "EtCp": "ethylcyclopentadienyl, C7H9"}, "about": "A calculated cycle of thermal atomic layer deposition (ALD), in growth on one face of the film itself, so it says nothing of nucleation on another material. Its values are calculated, and use a measurement only where they say so. The precursor and the process may never have been tried, and volatility wasn't calculated. * marks an adsorbed species, (g) a gas and (s) a solid. Formulas show which atoms are joined, and no multiple bonds.", "caveat": "In rev-vdW-DF2's tests of this slab with Cl, CO and an adatom, a finer k-mesh than the energies' moved an energy of adsorption by up to 0.02 eV (1.0%), a wider cell (where the site was the same) by 0.008 eV (0.4%), and more held layers by 0.09 eV (4.8%), where the percentages are of those energies' mean size.", "series": ["Thermal ALD on Ru(10-11) with O2, in which the metal's precursor changes", "Thermal ALD on Ru(10-11) from Ru(EtCp)(dmpd), in which the co-reactant changes", "Thermal ALD from Ru(EtCp)(dmpd) and O2, in which the film or its face changes"], "conditions": "Ru(EtCp)(dmpd) at 10 Pa for 2 s, then O2 at 100 Pa for 10 s, each followed by 5 s in vacuum.", "method": {"slab": "The slab was cut from the crystal at rev-vdW-DF2's lattice (a = 2.711, c = 4.276 Å), and is 6.5 Å thick, with its lowest 50% of atoms held. In rev-vdW-DF2 its surface energy is 10% above that of the lowest face that was tried, (0001).", "dft": "Plane-wave PAW DFT in our DFT code. Each adsorbed fragment and each step was calculated alone on a slab about 11 to 14 Å wide. Learned potentials proposed poses and paths, and rev-vdW-DF2 gave the structures and the adsorbates' harmonic vibrations. r²SCAN+rVV10, optB88-vdW and RPBE are single points on those. optB88-vdW is close kin to rev-vdW-DF2, so their agreement shows little. RPBE has no dispersion, and can leave a molecule unbound on those structures, which acts as a false barrier to its landing, so its kinetics means little for bulky precursors.", "network": "The steps were listed by rule: the loss of each ligand, the scissions of small fragments, chosen transfers of H and of ligands, and the ways to volatile products. A step outside that list may be faster. A metal complex or silane that any of our cycles doses is taken only in the pose in which it lands, even where a step makes it on the face. Some have a form that is lower by 0.2 to about 2 eV, so such a step can be far too slow. A larger ligand breaks down only by the one or two routes that a rough search with the learned potential PET-MAD found easiest, and takes H in one order. That choice matters: for one Ru precursor, adding other cycles' carbon fragments cut the growth 7 to 600 times, and the precursor's own deposition thousands of times.", "rates": "Harmonic transition-state theory, on the adsorbates' own modes less a saddle's lowest, with those under 50 cm⁻¹ raised to that, and ideal gases with their full entropy. There's no tunnelling, and equivalent paths count once. Diffusion and a molecule's landing in its adsorbed state are assumed to have no barrier. An atom joins or leaves a solid, with no barrier, as a bare adatom. On a flat face a lone one usually lies well above the solid, so the last ligand may leave more easily at a real step or island. A metal atom can also do so with one of the face's O, as at a kink, and in a further run with one halogen. Either can give etching, which may or may not be real. Where DFT's layers of a compound film's own elements, or of Al or Zn, gather into islands, atoms also pass straight between those and the solids, which can speed etching as well as growth, though a step's values are a lone adatom's. Other atoms first have to leave theirs.", "simulation": "Our own mean-field rate equations, with 15 sites a nm² and nothing fitted to measurements, ran from the clean face for up to 100 cycles. Residues can go on building up for thousands, so even a growth that isn't marked as still changing may later fall, or stop. By-products never return, one with a metal, Si or B but no C or H leaves no faster than its vapour pressure in that functional allows (where it isn't also a reactant, and the calculated solids and 100 Pa of O2 can make it up; RPBE's is often many powers of ten above the others', and can give false etching), and the face keeps its structure. In a cycle, residues stay on top and block the face, and a solid that their chemical potentials favour is only noted. The precursor was also run by itself, on the steps that all its cycles on this face share, and once more with its metal's carbides, nitrides, oxides and phosphides free to grow and one atomic layer of the film within reach. Any carbon of its own can also become graphite, with no barrier, in a third such run, and in no other. In those three its own O, and its N except on a nitride, are crowded as its other fragments are. No other solid has a surface of its own, so the model can miss the growth of an oxide that ends a real window. The cycles ended sooner only where they repeated exactly, or were very slow to integrate. Any others are marked as still changing if their deposit varied by over 5% plus 0.005 atoms a nm² in the last 30, unless they swing. A swing's mean can depend on the time steps. Bare foreign adatoms that are under 1e-20 a site name no solid, unless the face also holds islands of them, or bare carbon chains.", "crowding": "A fragment's binding weakens as in DFT's layers of it, or of one with the same two or more atoms other than H, and steeply beyond the densest, which a small cell can make too sharp for a large ligand. Any other, and NH3, is raised by the layer's spreading pressure times its van der Waals footprint, and if it's volatile by at most its binding. Any attraction in DFT's layers is left out, unless single atoms gather into islands. A gas with a calculated vapour pressure counts as volatile above 1e-4 Pa, a sharp switch that can itself start or stop the growth. Only this cycle's own layers lend their curves, so another cycle on this face may crowd the same fragment differently. A molecule that may lie on top of the layer takes almost no room, so one that evaporates slowly can pile up past a layer. A metal complex's saddle is raised as its reactants are, and any other by the mean of its two sides. There are no hydrogen bonds between unlike species, so NH3 and H2O are hindered too much. In 5678 of our rev-vdW-DF2 calculations of a fragment or a saddle in a layer of another, made after this rule was chosen, the mean rise was 0.52 eV, and 0.80 eV by this rule, whose mean error was 0.50 eV (77% of the rises' mean size). 40% of those layers were of O, CO, Cl or F, and 75% on pure metals. A full layer can jam, since a step's products need their whole size in it, which can give a false lack of growth. Growth can be very sensitive to those sizes: making one residue 7% smaller cut one cycle's a hundredfold, and giving fragments that differ only in H their own sizes, in place of one, moved some onsets by over 200 K, in several functionals alike. The model also assumes that H crowds only H, that bare metal atoms crowd only each other, that a co-reactant's own O, N, halogen, Si, B, Al or Zn species crowd only each other (but for O beside a halide or oxide precursor), and that all the rest crowd each other. In DFT's layers those groups do crowd each other. The assumption stands in for a real layer's defects and for reactions on top of it, so the groups' amounts can add up to more than a real face holds. One further run has a single group. Where a layer was calculated in two cells, and its lone fragment binds more strongly in the wider one than in the narrower, that gain is left out, as is any smaller repulsion. Here an adsorbed metal atom with two or more O and nothing else is crowded as those O are, since by its footprint it would take the place of a layer of O. DFT's few cells of such oxides among O crowd them less than that, so their escape may be underestimated."}, "checks_against_measurements": ["This model missed our pass mark against published processes (70% of each outcome right, and temperatures within 50 K, better than guessing their median and 75% in order). So did an earlier version, whose cases guided its changes. It ran at its own doses, on flat faces, and is fitted to no case, but wasn't built blind to any. Growth counted, self-limited or not, at any temperature that the paper tried, unless one foreign solid stayed favoured. The figures are rev-vdW-DF2's. Its new cases are too few for a pass. Of 6 processes that grew the metal, it grew it in 3, but all of those are just old cases with one more dose. In 6 that grew an oxide or a nitride, it grew no metal, but nothing else either. For 7 precursors, its temperatures of decomposition were a mean 219 K from the published ones (42% of the absolute temperature; +162 K with its sign), or 120 K (23%; +40 K) if their carbon can become graphite, against 85 K for guessing their median. Many of the published ones are only upper bounds, and one is disputed. On the old cases, which are no test of the changes, it grew the metal in 19 of the 24 that did (RPBE in 4, and rev-vdW-DF2 in 2 if every adsorbate crowds every other), and wrongly in 3 of the 11 that didn't. It was off by 78 K (16%; +58 K) in 18 lowest reported temperatures of growth, against 47 K for guessing, and by 267 K (50%; +255 K) in 8 of decomposition, or 126 K (24%; +37 K) with graphite, against 86 K. Temperatures outside 50 to 650 °C count as those ends, and without graphite 9 of the 15 precursors didn't decompose below 650 °C. Most of the processes that grew the metal burn the ligands of Ru, Rh or Ir, and none confirms the model's growth from a chloride, or of a silicide or an aluminide.", "The model also missed our pass mark on published processes for Co, Cu, Ni, Pt, W and four nitrides, with no silicide or aluminide among them. They were listed beforehand, but the model was then changed after runs on closely related cycles, and a few weren't calculated. In rev-vdW-DF2 it grew the metal in 13 of 15 that did (7 if every adsorbate crowds every other, and 4 in RPBE), though two of those were only a Cu precursor's own decomposition. The count stayed at 13 until more of nitrogen's steps were added, which made it 14, but that came after these results had been seen, so the gain is no test. It grew the metal in just 2 of 12 more that had been set aside as poorer tests. It grew a conducting nitride in 2 of 10 that did, and only from 450 °C. Of 28 that gave an oxide, another nitride or nothing, it wrongly grew the conductor in 11 (4 with that crowding), and nothing in 14. With O₂ or O₃ as the only co-reactant, all 12 processes of Co, Cu, Ni and W really gave oxides, but it gave the metal in 7. It was off by a mean 122 K (23% of the absolute temperature; +89 K with its sign) in 11 lowest reported temperatures of growth, most of all on the nitrides, against 79 K for guessing their median. In 11 temperatures of decomposition, many only bounds and none on Cu or Ni, it was off by 264 K (51%; +264 K), or 135 K (26%; +84 K) with graphite, against 66 K. Those figures count as 650 °C the 2 that didn't grow below that, and the 7 that didn't decompose (1 with graphite).", "Against the tabulated enthalpies of 26 whole reactions of 12 precursors (halides, carbonyls and RuO₄), for each molecule of precursor, the mean absolute error was 1.57 eV (47% of the mean size) in rev-vdW-DF2, 1.59 (47%) in r²SCAN+rVV10, 1.94 (57%) in optB88-vdW and 1.76 (52%) in RPBE. Every one was too far uphill in every method, so the methods' spread doesn't show this error. VASP repeated three of them in all but RPBE, and was a further 0.05 to 0.36 eV uphill (2% to 13% of the error). In rev-vdW-DF2, 93 differences between them of over 0.3 eV (5.1 on average) were 15% off, and 95% had the right sign. So rev-vdW-DF2 missed our pass mark (0.5 eV and 15%). For 3 that burn two precursors' ligands, the mean absolute error was 5.53 eV (8.9% of the mean size) in rev-vdW-DF2, 4.46 (7.1%) in r²SCAN+rVV10, 5.67 (9.1%) in optB88-vdW and 4.88 (7.8%) in RPBE. So rev-vdW-DF2 missed our pass mark (the same).", "Against 15 barriers of small molecules on Ru, Rh, Ir and NiAl, derived from measurements (three are those of functionals that match molecular beams, one of them RPBE), the mean absolute error was 0.41 eV (46% of the mean size) in rev-vdW-DF2, 0.50 (55%) in r²SCAN+rVV10, 0.35 (39%) in optB88-vdW and 0.16 (18%) in RPBE. On average rev-vdW-DF2 put the 7 from the gas 0.56 eV (77%) too low, the 5 splittings on the surface 0.29 eV (31%) too low and the 3 recombinations 0.28 eV (22%) too high. In rev-vdW-DF2, 29 differences between them of over 0.2 eV (0.87 on average) were 58% off, and 86% had the right sign. So rev-vdW-DF2 missed our pass mark (0.2 eV and 25%, with differences under 50% off and 85% right in sign). RPBE met it. Trends between faces are barely tested. No measured case had a halogen, a precursor or a large ligand, or was on Mo or a silicide.", "Against 9 binding energies of H, O and small molecules on Ru, Rh and Ir, derived from measurements, the mean absolute error was 0.33 eV (29% of the mean size) in rev-vdW-DF2, 0.49 (43%) in r²SCAN+rVV10, 0.33 (29%) in optB88-vdW and 0.29 (25%) in RPBE. In rev-vdW-DF2, all of them were too strong. RPBE's error is mostly that of NH₃ and two alkanes, which it binds too weakly or not at all. In rev-vdW-DF2, 7 differences between them of over 0.2 eV (0.61 on average) were 25% off, and 100% had the right sign. So rev-vdW-DF2 missed our pass mark (0.2 eV and 25%, with differences under 50% off and 85% right in sign). Trends between faces are barely tested. No measured case had a halogen, a precursor or a large ligand, or was on Mo or a compound."], "this_network": {"fragments": 122, "steps": {"with a saddle": 202, "with no saddle on their lowest proposed path": 3, "with an estimated top": 10}, "layers": 12}, "how_steps_are_given": "Each functional's list is the reaction energy and the barrier (electronic, in eV), and log10 of the rate constant per second at 200, 300 and 400 °C. All are for the bare face, and count from reactants that lie apart, so crowding changes them. A rate is the constant times each reactant's coverage, and a landing's is for one site at its dose's pressure. The bonds and the prefactor are rev-vdW-DF2's, and the prefactor goes with the electronic barrier at 300 °C. The lists of fastest steps rank only scissions, chosen transfers and desorption, and not additions or most other reverse steps, which may be faster.", "cycle": {"simulation": "rev-vdW-DF2's at 300 °C", "outcome": "self-limited growth", "its last cycle's balance for each Ru atom, to two figures, without traces but with side reactions, which an endless supply of gas can make huge": "Ru(EtCp)(dmpd)(g) + 16 O2(g) → Ru(s) + 14 CO2(g) + 0.48 CO(g) + 6.1 H2(g) + 3.9 H2O(g)", "route": "One closed route along that cycle's net flows, for one unit of Ru. Others run beside it, so its net reaction needn't be the balance.", "net": {"reaction": "Ru(EtCp)(dmpd)(g) + 15 O2(g) → Ru(s) + 14 CO2(g) + 8 H2(g) + 2 H2O(g)", "electronic energy, and free energy at 200, 300 and 400 °C with each gas at 1 bar, in eV": {"rev-vdW-DF2": [-59.13, -64.58, -65.5, -66.44], "r²SCAN+rVV10": [-57.77, -63.23, -64.14, -65.09], "optB88-vdW": [-59.43, -64.89, -65.8, -66.75], "RPBE": [-58.7, -64.16, -65.07, -66.02]}, "agreement": "The functionals agree on the sign at 300 °C, where they differ by up to 1.66 eV, or 3% of its mean size.", "by_other_methods": {"about": "Enthalpy at 298 K, partly from measurement. The gases and the solid's free atoms are in each method, in Gaussians, with rev-vdW-DF2's vibrations. The atoms condense by their elements' measured enthalpies of sublimation (CRC Handbook, 2000), and a compound forms from its elements in rev-vdW-DF2. It has no spin–orbit coupling, whose lowering of a heavy atom would put deposition further downhill. No rate or simulation uses it. Against the tabulated enthalpies of 12 reductions of gaseous halides and oxides by H₂, the mean absolute error was 0.46 eV (20% of the mean size) in ωB97M-V, 0.55 (23%) in ωB97M(2) and 0.35 (15%) in CCSD(T). So ωB97M-V missed our pass mark (0.5 eV and 15%). On the 26 reactions by which the slabs' methods were checked, the mean absolute error was 0.72 eV (21% of the mean size) in ωB97M-V, 0.85 (25%) in ωB97M(2) and 0.32 (9.4%) in CCSD(T). On the 3 that burn ligands, the mean absolute error was 1.68 eV (2.7% of the mean size) in ωB97M-V, 1.68 (2.7%) in ωB97M(2) and 0.32 (2.1%) in CCSD(T) (on the 1 that gave a value). No scored case had Rh or Ir.", "enthalpy_at_25_°C_eV": {"CCSD(T)": -62.92, "ωB97M-V": -62.07, "ωB97M(2)": -61.86}}}, "doses": [{"dose": "Ru(EtCp)(dmpd)", "sum": "Ru(EtCp)(dmpd)(g) → Ru(s) + 2 CCHCHC* + 8 H2(g) + 6 C*", "steps": [{"step": "Ru(EtCp)(dmpd)(g) → Ru(EtCp)(dmpd)*", "rev-vdW-DF2": [-1.8, 0.0, 3.7, 3.6, 3.6], "r²SCAN+rVV10": [-2.29, 0.0, 3.7, 3.6, 3.6], "optB88-vdW": [-1.74, 0.0, 3.7, 3.6, 3.6], "RPBE": [0.75, 0.75, -8.8, -7.5, -6.5]}, {"step": "Ru(EtCp)(dmpd)* → Ru(cyclo[C(CHCH3)CHCHCHCH])(dmpd)* + H*", "rev-vdW-DF2": [-3.06, 0.34, 10.5, 10.9, 11.2], "r²SCAN+rVV10": [-3.33, 0.36, 10.3, 10.8, 11.1], "optB88-vdW": [-2.86, 0.5, 8.8, 9.5, 10.0], "RPBE": [-1.83, 0.3, 10.9, 11.2, 11.5], "bonds_at_the_saddle": "C–H 1.47 Å", "log10_prefactor": 13.9}, {"step": "Ru(cyclo[C(CHCH3)CHCHCHCH])(dmpd)* → Ru(dmpd)* + cyclo[C(CHCH3)CHCHCHCH]*", "rev-vdW-DF2": [-1.03, 0.37, 9.7, 10.2, 10.6], "r²SCAN+rVV10": [-1.13, 9.2, 9.8, 10.2], "optB88-vdW": [-0.98, 0.45, 8.8, 9.4, 9.9], "RPBE": [-1.15, 9.2, 9.8, 10.2], "bonds_at_the_saddle": "Ru–C 2.52 Å", "log10_prefactor": 13.4}, {"step": "Ru(dmpd)* → Ru* + dmpd*", "note": "Its lowest proposed path had no saddle. Any further barrier is the height of a pose on that path over the lowest one.", "rev-vdW-DF2": [-0.09, 9.2, 9.9, 10.4], "r²SCAN+rVV10": [-0.05, 0.47, 8.6, 9.4, 9.9], "optB88-vdW": [0.02, 0.47, 8.7, 9.4, 10.0], "RPBE": [0.01, 0.58, 7.5, 8.4, 9.1], "log10_prefactor": 13.5}, {"step": "dmpd* → CH3C(CH2)CC(CH2)CH3* + H*", "rev-vdW-DF2": [0.29, 11.2, 11.5, 11.8], "r²SCAN+rVV10": [-0.45, 0.31, 10.9, 11.4, 11.7], "optB88-vdW": [-0.39, 0.34, 10.7, 11.2, 11.5], "RPBE": [-0.42, 0.33, 10.8, 11.2, 11.6], "bonds_at_the_saddle": "C–H 1.63 Å", "log10_prefactor": 14.1}, {"step": "CH3C(CH2)CC(CH2)CH3* → CH3C(CH)CC(CH2)CH3* + H*", "rev-vdW-DF2": [-0.51, 0.24, 11.6, 11.9, 12.2], "r²SCAN+rVV10": [-0.66, 0.24, 11.6, 11.9, 12.1], "optB88-vdW": [-0.36, 0.27, 11.3, 11.7, 11.9], "RPBE": [-0.45, 0.27, 11.3, 11.7, 11.9], "bonds_at_the_saddle": "C–H 1.58 Å", "log10_prefactor": 14.0}, {"step": "CH3C(CH)CC(CH2)CH3* → CH3C(CH)CC(CH)CH3* + H*", "rev-vdW-DF2": [-0.42, 0.43, 10.0, 10.7, 11.1], "r²SCAN+rVV10": [-0.48, 0.47, 9.6, 10.3, 10.8], "optB88-vdW": [-0.37, 0.46, 9.7, 10.4, 10.9], "RPBE": [0.5, 9.3, 10.1, 10.6], "bonds_at_the_saddle": "C–H 1.54 Å", "log10_prefactor": 14.5}, {"step": "CH3C(CH)CC(CH)CH3* → CH3C(C)CC(CH)CH3* + H*", "rev-vdW-DF2": [-0.3, 0.63, 8.2, 9.1, 9.8], "r²SCAN+rVV10": [-0.34, 0.67, 7.8, 8.8, 9.5], "optB88-vdW": [-0.24, 0.67, 7.7, 8.8, 9.5], "RPBE": [-0.24, 0.7, 7.4, 8.5, 9.3], "bonds_at_the_saddle": "C–H 1.66 Å", "log10_prefactor": 14.7}, {"step": "cyclo[C(CHCH3)CHCHCHCH]* → cyclo[C(CHCH2)CHCHCHCH]* + H*", "rev-vdW-DF2": [-0.44, 0.32, 10.7, 11.1, 11.4], "r²SCAN+rVV10": [-0.5, 0.31, 10.8, 11.2, 11.5], "optB88-vdW": [-0.39, 9.7, 10.3, 10.7], "RPBE": [-0.25, 0.45, 9.3, 9.9, 10.4], "bonds_at_the_saddle": "C–H 1.48 Å", "log10_prefactor": 13.9}, {"step": "cyclo[C(CHCH2)CHCHCHCH]* → cyclo[C(CHCH)CHCHCHCH]* + H*", "rev-vdW-DF2": [-0.28, 0.42, 9.8, 10.4, 10.8], "r²SCAN+rVV10": [-0.37, 0.43, 9.7, 10.3, 10.8], "optB88-vdW": [-0.18, 0.47, 9.3, 10.0, 10.5], "RPBE": [-0.22, 0.47, 9.3, 10.0, 10.5], "bonds_at_the_saddle": "C–H 1.63 Å", "log10_prefactor": 14.1}, {"step": "CH3C(C)CC(CH)CH3* → CH3C(C)CH* + CH3CC*", "rev-vdW-DF2": [-0.5, 0.79, 5.6, 7.0, 8.0], "r²SCAN+rVV10": [-0.58, 0.81, 5.4, 6.8, 7.8], "optB88-vdW": [0.89, 4.6, 6.1, 7.2], "RPBE": [-0.58, 0.91, 4.3, 5.9, 7.1], "bonds_at_the_saddle": "C–C 1.92 Å", "log10_prefactor": 13.9}, {"step": "cyclo[C(CHCH)CHCHCHCH]* → cyclo[C(CHC)CHCHCHCH]* + H*", "rev-vdW-DF2": [-0.42, 0.4, 10.0, 10.6, 11.0], "r²SCAN+rVV10": [-0.48, 0.4, 10.1, 10.6, 11.0], "optB88-vdW": [-0.33, 0.46, 9.3, 10.0, 10.5], "RPBE": [-0.38, 0.44, 9.5, 10.2, 10.7], "bonds_at_the_saddle": "C–H 1.61 Å", "log10_prefactor": 14.1}, {"step": "cyclo[C(CHC)CHCHCHCH]* → CHCHCHCHCCHC*", "rev-vdW-DF2": [0.11, 0.82, 5.0, 6.3, 7.3], "r²SCAN+rVV10": [0.05, 0.84, 4.7, 6.1, 7.1], "optB88-vdW": [0.16, 0.9, 4.1, 5.6, 6.7], "RPBE": [0.21, 0.91, 4.0, 5.5, 6.6], "bonds_at_the_saddle": "C–C 1.87 Å", "log10_prefactor": 13.5}, {"step": "CHCHCHCHCCHC* → CCHCHCHCCHC* + H*", "rev-vdW-DF2": [-0.68, 0.22, 12.1, 12.4, 12.6], "r²SCAN+rVV10": [-0.8, 0.2, 12.4, 12.6, 12.7], "optB88-vdW": [-0.57, 0.32, 11.0, 11.5, 11.8], "RPBE": [-0.68, 0.25, 11.8, 12.1, 12.3], "bonds_at_the_saddle": "C–H 1.46 Å", "log10_prefactor": 14.3}, {"step": "CCHCHCHCCHC* → CCHCCHCHCC* + H*", "rev-vdW-DF2": [0.11, 0.89, 5.3, 6.7, 7.8], "r²SCAN+rVV10": [0.07, 0.88, 5.4, 6.8, 7.8], "optB88-vdW": [0.15, 0.95, 4.7, 6.2, 7.3], "RPBE": [0.16, 0.98, 4.3, 5.9, 7.0], "bonds_at_the_saddle": "C–H 1.69 Å", "log10_prefactor": 14.5}, {"step": "CCHCCHCHCC* → CHCCHCHCC* + C*", "rev-vdW-DF2": [-0.64, 0.95, 3.9, 5.6, 6.8], "r²SCAN+rVV10": [-0.74, 0.95, 3.9, 5.6, 6.8], "optB88-vdW": [-0.55, 1.06, 2.8, 4.7, 6.0], "RPBE": [-0.55, 0.97, 3.7, 5.4, 6.6], "bonds_at_the_saddle": "C–C 1.79 Å", "log10_prefactor": 13.9}, {"step": "CHCCHCHCC* → CCHCHCC* + CH*", "rev-vdW-DF2": [-0.53, 0.98, 3.7, 5.5, 6.8], "r²SCAN+rVV10": [-0.61, 1.02, 3.3, 5.2, 6.5], "optB88-vdW": [-0.51, 1.03, 3.2, 5.0, 6.4], "RPBE": [-0.65, 0.9, 4.6, 6.2, 7.4], "bonds_at_the_saddle": "C–C 1.86 Å", "log10_prefactor": 14.1}, {"step": "CH3C(C)CH* → CH3CC* + CH*", "rev-vdW-DF2": [-0.68, 0.59, 7.0, 8.0, 8.8], "r²SCAN+rVV10": [-0.74, 0.63, 6.6, 7.7, 8.5], "optB88-vdW": [-0.68, 0.64, 6.5, 7.6, 8.4], "RPBE": [-0.66, 0.66, 6.3, 7.4, 8.2], "bonds_at_the_saddle": "C–C 1.84 Å", "log10_prefactor": 13.2}, {"step": "CCHCHCC* → CCHCHC* + C*", "rev-vdW-DF2": [-1.15, 0.76, 5.2, 6.5, 7.5], "r²SCAN+rVV10": [-1.35, 0.71, 5.7, 7.0, 7.9], "optB88-vdW": [-0.95, 0.93, 3.5, 5.1, 6.3], "RPBE": [-0.91, 0.91, 3.6, 5.2, 6.4], "bonds_at_the_saddle": "C–C 1.83 Å", "log10_prefactor": 13.3}, {"step": "CH3CC* → CH3C* + C*", "times": "2", "rev-vdW-DF2": [-0.88, 0.58, 7.5, 8.5, 9.3], "r²SCAN+rVV10": [-1.04, 0.55, 7.8, 8.8, 9.5], "optB88-vdW": [-0.75, 0.69, 6.4, 7.6, 8.5], "RPBE": [-0.71, 0.67, 6.7, 7.8, 8.7], "bonds_at_the_saddle": "C–C 1.88 Å", "log10_prefactor": 13.7}, {"step": "CH3C* → CH2C* + H*", "times": "2", "rev-vdW-DF2": [0.04, 0.61, 7.1, 8.0, 8.7], "r²SCAN+rVV10": [-0.03, 0.6, 7.2, 8.1, 8.8], "optB88-vdW": [0.12, 0.67, 6.4, 7.5, 8.2], "RPBE": [0.21, 0.72, 5.9, 7.1, 7.9], "bonds_at_the_saddle": "C–H 1.66 Å", "log10_prefactor": 13.4}, {"step": "CH2C* → CHC* + H*", "times": "2", "rev-vdW-DF2": [-0.31, 0.39, 10.2, 10.7, 11.1], "r²SCAN+rVV10": [0.37, 10.4, 10.9, 11.2], "optB88-vdW": [-0.2, 0.46, 9.4, 10.0, 10.5], "RPBE": [-0.21, 0.46, 9.4, 10.1, 10.5], "bonds_at_the_saddle": "C–H 1.52 Å", "log10_prefactor": 14.1}, {"step": "2 CHC* → CCHCHC*", "rev-vdW-DF2": [-0.2, 1.27, -0.8, 1.6, 3.3], "r²SCAN+rVV10": [-0.11, 1.41, -2.3, 0.4, 2.2], "optB88-vdW": [-0.28, 1.22, -0.3, 2.0, 3.6], "RPBE": [-0.21, 1.32, -1.3, 1.1, 2.9], "bonds_at_the_saddle": "C–C 2.02 Å", "log10_prefactor": 12.8}, {"step": "CH* → C* + H*", "times": "2", "rev-vdW-DF2": [-0.12, 0.9, 5.1, 6.6, 7.6], "r²SCAN+rVV10": [-0.23, 0.88, 5.3, 6.8, 7.8], "optB88-vdW": [-0.03, 1.01, 4.0, 5.7, 6.8], "RPBE": [-0.03, 0.97, 4.4, 6.0, 7.1], "bonds_at_the_saddle": "C–H 1.47 Å", "log10_prefactor": 14.5}, {"step": "2 H* → H2*, with no saddle by assumption", "times": "8", "note": "Many starts of H2* fell apart as they relaxed on the learned potential PET-MAD, so the simulation lets it split and rejoin with no saddle, beside any path that has one. DFT didn't test that.", "reaction_energy_eV": {"rev-vdW-DF2": 0.81, "r²SCAN+rVV10": 0.92, "optB88-vdW": 0.74, "RPBE": 0.74}}, {"step": "H2* → H2(g)", "times": "8", "rev-vdW-DF2": [0.53, 0.53, 9.0, 9.9, 10.5], "r²SCAN+rVV10": [0.68, 0.68, 7.4, 8.6, 9.4], "optB88-vdW": [0.47, 0.47, 9.6, 10.4, 10.9], "RPBE": [0.32, 0.32, 11.3, 11.8, 12.1], "log10_prefactor": 14.6}, {"step": "Ru* → Ru(s)", "reaction_energy_eV": {"rev-vdW-DF2": -0.82, "r²SCAN+rVV10": -0.86, "optB88-vdW": -0.75, "RPBE": -0.7}}]}, {"dose": "O2", "sum": "2 CCHCHC* + 15 O2(g) + 6 C* → 14 CO2(g) + 2 H2O(g)", "steps": [{"step": "CCHCHC* → 2 CHC*", "times": "2", "rev-vdW-DF2": [0.2, 1.47, -1.1, 1.5, 3.4], "r²SCAN+rVV10": [0.11, 1.52, -1.6, 1.1, 3.0], "optB88-vdW": [0.28, 1.5, -1.4, 1.2, 3.1], "RPBE": [0.21, 1.53, -1.7, 1.0, 2.9], "bonds_at_the_saddle": "C–C 2.02 Å", "log10_prefactor": 14.5}, {"step": "O2(g) → O2*", "times": "15", "rev-vdW-DF2": [-2.42, 0.0, 5.2, 5.1, 5.1], "r²SCAN+rVV10": [-2.37, 0.0, 5.2, 5.1, 5.1], "optB88-vdW": [-2.47, 0.0, 5.2, 5.1, 5.1], "RPBE": [-1.76, 0.0, 5.2, 5.1, 5.1]}, {"step": "CHC* → CH* + C*", "times": "4", "rev-vdW-DF2": [-1.05, 0.52, 7.7, 8.6, 9.2], "r²SCAN+rVV10": [-1.2, 0.52, 7.7, 8.6, 9.2], "optB88-vdW": [-0.97, 0.58, 7.0, 8.1, 8.8], "RPBE": [-0.96, 0.55, 7.3, 8.3, 9.0], "bonds_at_the_saddle": "C–C 1.92 Å", "log10_prefactor": 13.2}, {"step": "O2* → 2 O*, with no saddle by assumption", "times": "15", "note": "Many starts of O2* fell apart as they relaxed on the learned potential PET-MAD, so the simulation lets it split and rejoin with no saddle, beside any path that has one. DFT didn't test that.", "reaction_energy_eV": {"rev-vdW-DF2": -3.86, "r²SCAN+rVV10": -4.11, "optB88-vdW": -3.81, "RPBE": -3.61}}, {"step": "CH* + O* → HCO*", "times": "4", "rev-vdW-DF2": [1.33, 1.9, -7.3, -3.7, -1.2], "r²SCAN+rVV10": [1.44, 2.04, -8.8, -5.0, -2.3], "optB88-vdW": [1.26, 1.81, -6.4, -3.0, -0.6], "RPBE": [1.3, 1.89, -7.3, -3.7, -1.2], "bonds_at_the_saddle": "C–O 1.90 Å", "log10_prefactor": 12.9}, {"step": "HCO* → CO* + H*", "times": "4", "rev-vdW-DF2": [-0.67, 0.53, 9.0, 9.8, 10.4], "r²SCAN+rVV10": [-0.71, 0.48, 9.5, 10.3, 10.8], "optB88-vdW": [-0.6, 0.59, 8.3, 9.2, 9.9], "RPBE": [-0.81, 0.52, 9.1, 9.9, 10.5], "bonds_at_the_saddle": "C–H 1.49 Å", "log10_prefactor": 14.5}, {"step": "C* + O* → CO*", "times": "10", "rev-vdW-DF2": [0.78, 2.29, -10.9, -6.7, -3.7], "r²SCAN+rVV10": [0.95, 2.45, -12.6, -8.1, -4.9], "optB88-vdW": [0.69, 2.28, -10.8, -6.6, -3.6], "RPBE": [0.52, 2.25, -10.5, -6.4, -3.4], "bonds_at_the_saddle": "C–O 1.76 Å", "log10_prefactor": 13.4}, {"step": "CO* + O* → CO2*", "times": "14", "rev-vdW-DF2": [1.28, 1.52, -3.3, -0.5, 1.5], "r²SCAN+rVV10": [1.24, 1.58, -4.0, -1.0, 1.0], "optB88-vdW": [1.27, 1.46, -2.7, 0.1, 2.0], "RPBE": [1.4, 1.51, -3.2, -0.4, 1.6], "bonds_at_the_saddle": "C–O 1.68 Å", "log10_prefactor": 12.9}, {"step": "CO2* → CO2(g)", "times": "14", "rev-vdW-DF2": [0.86, 0.86, 7.4, 9.0, 10.1], "r²SCAN+rVV10": [1.14, 1.14, 4.4, 6.5, 8.0], "optB88-vdW": [0.79, 0.79, 8.1, 9.6, 10.6], "RPBE": [-0.15, 0.0, 13.0, 13.1, 13.1], "log10_prefactor": 16.5}, {"step": "H* + O* → OH*", "times": "4", "rev-vdW-DF2": [0.59, 1.33, -0.3, 2.1, 3.8], "r²SCAN+rVV10": [0.61, 1.43, -1.4, 1.2, 3.0], "optB88-vdW": [0.55, 1.32, -0.2, 2.1, 3.8], "RPBE": [0.6, 1.34, -0.4, 2.0, 3.7], "bonds_at_the_saddle": "O–H 1.35 Å", "log10_prefactor": 13.8}, {"step": "2 OH* → H2O* + O*", "times": "2", "rev-vdW-DF2": [0.23, 0.61, 6.4, 7.5, 8.3], "r²SCAN+rVV10": [0.36, 0.72, 5.2, 6.5, 7.4], "optB88-vdW": [0.21, 0.56, 6.9, 7.9, 8.6], "RPBE": [-0.07, 0.46, 8.0, 8.8, 9.4], "bonds_at_the_saddle": "O–H 1.05 Å, H–O 1.48 Å", "log10_prefactor": 12.8}, {"step": "H2O* → H2O(g)", "times": "2", "rev-vdW-DF2": [0.65, 0.65, 8.6, 9.6, 10.3], "r²SCAN+rVV10": [0.78, 0.78, 7.3, 8.5, 9.4], "optB88-vdW": [0.66, 0.66, 8.5, 9.6, 10.2], "RPBE": [0.26, 0.26, 12.8, 13.1, 13.1], "log10_prefactor": 15.4}]}]}, "competing_reactions": {"fastest_steps_of_each_reactant_and_ligand": {"Ru(EtCp)(dmpd)*": [{"step": "Ru(EtCp)(dmpd)* → Ru(cyclo[C(CHCH3)CHCHCHCH])(dmpd)* + H*", "values": "as above"}, {"step": "Ru(EtCp)(dmpd)* → Ru(EtCp)* + dmpd*", "note": "Its top isn't a converged saddle, but is held where a learned potential's was.", "rev-vdW-DF2": [-3.43, 0.49, 8.2, 9.0, 9.6], "r²SCAN+rVV10": [-3.63, 0.44, 8.8, 9.5, 10.0], "optB88-vdW": [-3.33, 0.52, 8.0, 8.8, 9.4], "RPBE": [-3.06, 0.54, 7.7, 8.7, 9.3], "log10_prefactor": 13.4}, {"step": "Ru(EtCp)(dmpd)* → Ru(CH3C(CH2)CC(CH2)CH3)(EtCp)* + H*", "rev-vdW-DF2": [-3.09, 0.87, 6.5, 7.9, 8.9], "r²SCAN+rVV10": [-3.3, 0.92, 6.0, 7.5, 8.5], "optB88-vdW": [-2.87, 0.96, 5.6, 7.1, 8.2], "RPBE": [-2.33, 0.74, 7.9, 9.0, 9.8], "bonds_at_the_saddle": "C–H 1.60 Å", "log10_prefactor": 15.5}, {"step": "Ru(EtCp)(dmpd)* → Ru(EtCp)(dmpd)(g)", "rev-vdW-DF2": [1.8, 1.8, -1.7, 1.8, 4.1], "r²SCAN+rVV10": [2.29, 2.29, -6.8, -2.5, 0.5], "optB88-vdW": [1.74, 1.74, -1.1, 2.2, 4.6], "RPBE": [-0.75, 0.0, 13.0, 13.1, 13.1], "log10_prefactor": 17.6}], "O2*": [{"step": "O2* → 2 O*", "note": "Its lowest proposed path had no saddle. Any further barrier is the height of a pose on that path over the lowest one.", "rev-vdW-DF2": [-3.86, 0.0, 13.0, 13.1, 13.1], "r²SCAN+rVV10": [-4.11, 0.0, 13.0, 13.1, 13.1], "optB88-vdW": [-3.81, 0.0, 13.0, 13.1, 13.1], "RPBE": [-3.61, 0.0, 13.0, 13.1, 13.1], "log10_prefactor": 13.1}, {"step": "O2* → O2(g)", "rev-vdW-DF2": [2.42, 2.42, -9.1, -4.7, -1.7], "r²SCAN+rVV10": [2.37, 2.37, -8.6, -4.3, -1.3], "optB88-vdW": [2.47, 2.47, -9.6, -5.1, -2.0], "RPBE": [1.76, 1.76, -2.1, 1.1, 3.3], "log10_prefactor": 16.6}], "dmpd*": [{"step": "dmpd* → CH3C(CH2)CC(CH2)CH3* + H*", "values": "as above"}, {"step": "dmpd* + O* → CH3C(CH2)CC(CH2)CH3* + OH*", "rev-vdW-DF2": [0.18, 1.39, -0.3, 2.1, 3.8], "r²SCAN+rVV10": [0.16, 1.48, -1.2, 1.3, 3.2], "optB88-vdW": [0.16, 1.41, -0.4, 2.0, 3.7], "RPBE": [0.18, 1.43, -0.7, 1.8, 3.5], "bonds_at_the_saddle": "C–H 1.45 Å, H–O 1.34 Å", "log10_prefactor": 14.4}], "(EtCp)*": [{"step": "(EtCp)* → cyclo[C(CHCH3)CHCHCHCH]* + H*", "rev-vdW-DF2": [-0.62, 0.0, 13.0, 13.1, 13.1], "r²SCAN+rVV10": [-0.72, 0.0, 13.0, 13.1, 13.1], "optB88-vdW": [-0.56, 0.07, 13.0, 13.1, 13.1], "RPBE": [-0.52, 0.06, 13.0, 13.1, 13.1], "bonds_at_the_saddle": "C–H 1.44 Å", "log10_prefactor": 13.1}, {"step": "(EtCp)* → cyclo[C(CH2CH2)CHCHCHCH]* + H*", "rev-vdW-DF2": [-0.31, 0.46, 9.1, 9.7, 10.1], "r²SCAN+rVV10": [-0.39, 0.47, 9.0, 9.6, 10.1], "optB88-vdW": [-0.23, 0.55, 8.1, 8.9, 9.5], "RPBE": [-0.12, 0.64, 7.1, 8.1, 8.7], "bonds_at_the_saddle": "C–H 1.56 Å", "log10_prefactor": 13.7}, {"step": "(EtCp)* + O* → cyclo[C(CHCH3)CHCHCHCH]* + OH*", "rev-vdW-DF2": [-0.03, 1.2, 1.4, 3.5, 5.0], "r²SCAN+rVV10": [-0.12, 1.29, 0.5, 2.7, 4.3], "optB88-vdW": [-0.01, 1.25, 1.0, 3.1, 4.6], "RPBE": [0.08, 1.27, 0.8, 3.0, 4.5], "bonds_at_the_saddle": "C–H 1.44 Å, H–O 1.35 Å", "log10_prefactor": 14.1}]}, "the_precursor_alone": {"about": "One dose and purge of the precursor on the clean face at 400 °C, in rev-vdW-DF2's simulation.", "gases_given_off_less_taken_up_per_nm2": {"H2(g)": 5.0, "Ru(EtCp)(dmpd)(g)": -0.59}, "left_on_each_nm2": {"C*": 4.1, "CCHCHC*": 0.59, "CCHCHCC*": 0.31, "C2*": 0.071}, "one_of_its_routes": "Ru(EtCp)(dmpd)(g) → Ru(s) + CCHCHCC* + CCHCHC* + 8 H2(g) + 5 C*", "steps": [{"step": "Ru(EtCp)(dmpd)(g) → Ru(EtCp)(dmpd)*", "values": "as above"}, {"step": "Ru(EtCp)(dmpd)* → Ru(cyclo[C(CHCH3)CHCHCHCH])(dmpd)* + H*", "values": "as above"}, {"step": "Ru(cyclo[C(CHCH3)CHCHCHCH])(dmpd)* → Ru(dmpd)* + cyclo[C(CHCH3)CHCHCHCH]*", "values": "as above"}, {"step": "Ru(dmpd)* → Ru* + dmpd*", "values": "as above"}, {"step": "dmpd* → CH3C(CH2)CC(CH2)CH3* + H*", "values": "as above"}, {"step": "CH3C(CH2)CC(CH2)CH3* → CH3C(CH)CC(CH2)CH3* + H*", "values": "as above"}, {"step": "CH3C(CH)CC(CH2)CH3* → CH3C(CH)CC(CH)CH3* + H*", "values": "as above"}, {"step": "CH3C(CH)CC(CH)CH3* → CH3C(C)CC(CH)CH3* + H*", "values": "as above"}, {"step": "cyclo[C(CHCH3)CHCHCHCH]* → cyclo[C(CHCH2)CHCHCHCH]* + H*", "values": "as above"}, {"step": "cyclo[C(CHCH2)CHCHCHCH]* → cyclo[C(CHCH)CHCHCHCH]* + H*", "values": "as above"}, {"step": "CH3C(C)CC(CH)CH3* → CH3C(C)CH* + CH3CC*", "values": "as above"}, {"step": "cyclo[C(CHCH)CHCHCHCH]* → cyclo[C(CHC)CHCHCHCH]* + H*", "values": "as above"}, {"step": "cyclo[C(CHC)CHCHCHCH]* → CHCHCHCHCCHC*", "values": "as above"}, {"step": "CHCHCHCHCCHC* → CCHCHCHCCHC* + H*", "values": "as above"}, {"step": "CCHCHCHCCHC* → CCHCCHCHCC* + H*", "values": "as above"}, {"step": "CCHCCHCHCC* → CHCCHCHCC* + C*", "values": "as above"}, {"step": "CHCCHCHCC* → CCHCHCC* + CH*", "values": "as above"}, {"step": "CH3C(C)CH* → CH3CC* + CH*", "values": "as above"}, {"step": "CH3CC* → CH3C* + C*", "times": "2", "values": "as above"}, {"step": "CH3C* → CH2C* + H*", "times": "2", "values": "as above"}, {"step": "CH2C* → CHC* + H*", "times": "2", "values": "as above"}, {"step": "2 CHC* → CCHCHC*", "values": "as above"}, {"step": "CH* → C* + H*", "times": "2", "values": "as above"}, {"step": "2 H* → H2*, with no saddle by assumption", "times": "8", "values": "as above"}, {"step": "H2* → H2(g)", "times": "8", "values": "as above"}, {"step": "Ru* → Ru(s)", "values": "as above"}]}, "by_thermodynamics": {"about": "Each reactant's most favourable overall reaction by itself or with the film, whatever its rate, among the calculated solids and this network's gases, by rev-vdW-DF2's free energy at 300 °C.", "Ru(EtCp)(dmpd)": {"reaction": "Ru(EtCp)(dmpd)(g) → Ru(s) + 9 C(s) + 5 CH4(g)", "electronic energy, and free energy at 200, 300 and 400 °C with each gas at 1 bar, in eV": {"rev-vdW-DF2": [-5.27, -7.92, -8.41, -8.88], "r²SCAN+rVV10": [-5.35, -8.01, -8.5, -8.97], "optB88-vdW": [-5.42, -8.07, -8.56, -9.03], "RPBE": [-4.61, -7.27, -7.76, -8.23]}, "agreement": "The functionals agree on the sign at 300 °C, where they differ by up to 0.80 eV, or 10% of its mean size."}, "O2": {"reaction": "Ru(s) + O2(g) → RuO2(s)", "electronic energy, and free energy at 200, 300 and 400 °C with each gas at 1 bar, in eV": {"rev-vdW-DF2": [-3.52, -2.56, -2.37, -2.18], "r²SCAN+rVV10": [-3.73, -2.77, -2.58, -2.4], "optB88-vdW": [-3.79, -2.83, -2.64, -2.45], "RPBE": [-2.5, -1.54, -1.35, -1.16]}, "agreement": "The functionals agree on the sign at 300 °C, where they differ by up to 1.29 eV, or 58% of its mean size."}}, "decomposition_in_the_gas": {"method": "Single points in Gaussian bases in our DFT code, on PBE0-D3(BJ) structures, for the single steps that a search with the learned potential OrbMol-v2 found likeliest. Saddles have transition-state theory's rates, and bonds that break without one a ceiling, from rejoining at every collision. The rates are for 10 Pa of the vapour in 100 Pa of N2, and are forward ones alone, so less is lost where the products rejoin. Surfaces, chains and routes of several steps aren't counted, and can be far faster. Against 5 measured rates of silanes' and aluminium alkyls' eliminations at high pressure, the rates were off by a mean factor of 18.1 in ωB97M-V, 19.8 in PBE0-D3(BJ) and 86.0 in r²SCAN-D4. As free-energy barriers, in ωB97M-V, 8 differences between them of over 0.2 eV (0.68 on average) were 29% off, and 100% had the right sign. So ωB97M-V missed our pass mark (tenfold, with differences under 50% off and 85% right in sign). No transition metal's rate was checked, nor the slowing at low pressure. These rates aren't in the simulation.", "Ru(EtCp)(dmpd)": {"fastest_at_400_°C": "Ru(EtCp)(dmpd) → Ru(cyclo[C(CH2)CHCHCHCH])(dmpd) + CH3", "log10 of a ceiling on the calculated channels' forward rate per second at 200, 300 and 400 °C": {"ωB97M-V": [-18.6, -11.9, -7.2], "PBE0-D3(BJ)": [-16.9, -10.5, -6.0], "r²SCAN-D4": [-13.4, -7.6, -3.6], "ωB97M(2)": [-18.8, -12.1, -7.4]}}, "O2": {"fastest_at_400_°C": "O2 → 2 O", "log10 of a ceiling on the calculated channels' forward rate per second at 200, 300 and 400 °C": {"ωB97M-V": [-48.3, -38.7, -32.0], "PBE0-D3(BJ)": [-49.1, -39.4, -32.5], "r²SCAN-D4": [-51.4, -41.2, -34.1], "ωB97M(2)": [-47.9, -38.4, -31.7], "CCSD(T)": [-45.8, -36.6, -30.2]}}}}, "simulated_growth": {"about": "Simulated every 25 °C. Growth is the metal's atoms a nm² in the last cycle, and counts from 0.15. It's unlimited, as in chemical vapour deposition, if it's over 30 or if a dose of the precursor by itself still deposits over a quarter as much after 200 to 1,900 s of it, on the shared steps, which lack any traps or routes that this cycle's add. That deposit may then still be changing, by tenfold or more. What one reactant deposits otherwise is named at about that share, and etching is a net loss of the metal. Such rates assume an endless supply of gas. Self-limited growth needn't be saturated, since the cycle may clear the residues that stop a reactant by itself. A window is where growth is self-limited, the metal's share of the deposit is within 9 at.% of the film's, the precursor doesn't go on depositing with its residues, and no foreign solid is named. One is named only if it's favoured at the end of every dose (in unlimited growth, of the precursor's), among the elements and the incomplete set of compounds, nearly all binary, that were calculated. The face also has to hold over one atom a nm² of each of its foreign elements, even if only in whole ligands, so a solid may be favoured within a window too. Of several, the one that gains most for each of its atoms is named, though another may be more stable. All four functionals put every checked deposition from a halide, a carbonyl or RuO4 too far uphill, by about half of its enthalpy's mean size, so a lack of growth, or etching, may be false even where they agree.", "doubt": "The precursor's carbon has no sink in the model's main runs, so any that stays shuts the face, and limits the growth by assumption. A lack of deposition by the precursor alone, or a window's upper end, is therefore no sign that it's stable. In the other limit, if its carbon can also become graphite with no barrier, which may be too easy, the precursor alone first goes on depositing at 300 °C in rev-vdW-DF2. Only bare C atoms and chains become graphite, so any other fragments can jam the face, and delay that by over 100 K. RuO3 leaves as fast as its vapour pressure in the model allows at 625 to 650 °C in r²SCAN+rVV10. That rate is an upper bound, and the pressure can be several powers of ten off, so any etching, onset or end of growth there is unsure. Up to 400 °C the film is etched as RuO4 in only some functionals (325 to 400 °C in RPBE), so that may be their error. Near or below the simulated amounts of O*, DFT's layers rebuild the face or react, so their saturation is unsure, and a real face may go on reacting. Whether rev-vdW-DF2 has a window rests on which adsorbates are assumed to crowd each other.", "rev-vdW-DF2": {"outcomes": {"50 to 175 °C": "no growth of Ru, with solid RuO2 favoured", "200 to 600 °C": "self-limited growth", "625 to 650 °C": "etching"}, "°C": [100, 150, 200, 250, 300, 350, 400], "Ru in a cycle": [0, 0, 0.83, 1.2, 1.1, 1.1, 1.1], "Ru from the precursor alone, with no sink for its carbon": [0, 0, 0, 0, 0, 0, 0], "Ru from the precursor alone, if its residues can form solids, and its carbon graphite, with no barrier": [0, 0.03, 0, 0, 0.2, 5.8, 49], "C left in broken ligands by its first dose": [18, 17, 14, 11, 9.8, 8.9, 8.3], "at_175_°C_where_the_cycles_give_no_growth": {"left_on_each_nm2": {"O*": 15, "CCHCHC*": 2.4, "CCHCHCCHC*": 0.71, "RuO(dmpd)*": 0.45}}}, "r²SCAN+rVV10": {"outcomes": {"50 to 200 °C": "no growth of Ru, with solid RuO2 favoured", "225 to 650 °C": "self-limited growth"}, "°C": [100, 150, 200, 250, 300, 350, 400], "Ru in a cycle": [0, 0, 0, 1.4, 1.3, 1.3, 1.4], "Ru from the precursor alone, with no sink for its carbon": [0, 0, 0, 0, 0, 0, 0], "Ru from the precursor alone, if its residues can form solids, and its carbon graphite, with no barrier": [0, 0, 0, 0, 0, 0.57, 5.5], "C left in broken ligands by its first dose": [19, 20, 18, 17, 15, 14, 13], "at_200_°C_where_the_cycles_give_no_growth": {"left_on_each_nm2": {"O*": 14, "CCHCHC*": 2.4, "RuO(dmpd)*": 0.7, "CCHCHCCHC*": 0.31}}}, "optB88-vdW": {"outcomes": {"50 to 175 °C": "no growth of Ru, with solid RuO2 favoured", "200 to 575 °C": "self-limited growth", "600 °C": "no growth of Ru", "625 to 650 °C": "etching"}, "°C": [100, 150, 200, 250, 300, 350, 400], "Ru in a cycle": [0, 0, 0.61, 1.0, 0.95, 0.88, 0.8], "Ru from the precursor alone, with no sink for its carbon": [0, 0, 0, 0, 0, 0, 0], "Ru from the precursor alone, if its residues can form solids, and its carbon graphite, with no barrier": [0, 0, 0, 0, 1.8, 8.3, 110], "C left in broken ligands by its first dose": [18, 16, 14, 11, 8.1, 6.9, 6.3], "at_175_°C_where_the_cycles_give_no_growth": {"left_on_each_nm2": {"O*": 14, "CCHCHC*": 2.3, "CCHCHCCHC*": 0.55, "RuO(dmpd)*": 0.53}}}, "RPBE": {"outcomes": {"50 to 250 °C": "no growth of Ru, with solid RuO2 favoured", "275 to 650 °C": "etching"}, "°C": [100, 150, 200, 250, 300, 350, 400], "Ru in a cycle": [0, 0, 0, -0.0056, -0.25, -0.37, -0.65], "Ru from the precursor alone, with no sink for its carbon": [0, 0, 0, 0, 0, 0, 0], "Ru from the precursor alone, if its residues can form solids, and its carbon graphite, with no barrier": [0, 0, 0, 0, 0, 0, 0], "C left in broken ligands by its first dose": [0, 0, 0, 0, 0, 0, 0], "at_250_°C_where_the_cycles_give_no_growth": {"left_on_each_nm2": {"O*": 10}}}, "rev-vdW-DF2, if every adsorbate crowds every other": {"50 to 125 °C": "no growth of Ru, with solid RuO2 favoured", "150 to 325 °C": "no growth of Ru, with solid C favoured", "350 to 475 °C": "no growth of Ru, with solid RuO2 favoured", "500 °C": "etching, with solid RuO2 favoured", "525 to 650 °C": "etching"}}, "one_simulated_cycle": {"about": "Cycle 3 of rev-vdW-DF2's simulation at 300 °C, on each nm². Only the largest amounts are given.", "doses": [{"dose": "Ru(EtCp)(dmpd)", "gases_given_off_less_taken_up": {"H2(g)": 6.9, "CO2(g)": 2.1, "H2O(g)": 1.9, "Ru(EtCp)(dmpd)(g)": -1.1, "CO(g)": 0.54}, "left_after_its_purge": {"O*": 6.5, "CCHCHC*": 2.0, "C*": 1.6, "CCC*": 0.54, "CCHCHCCHC*": 0.29}}, {"dose": "O2", "gases_given_off_less_taken_up": {"O2(g)": -18, "CO2(g)": 13, "H2O(g)": 2.5}, "left_after_its_purge": {"O*": 13}}]}, "simulated_window_up_to_400_°C": {"rev-vdW-DF2": "200 to 400 °C", "r²SCAN+rVV10": "225 to 400 °C", "optB88-vdW": "200 to 400 °C", "RPBE": "none", "agreement": "The functionals disagree on whether there is one.", "rev-vdW-DF2, if every adsorbate crowds every other": "none", "what the precursor's own deposition leaves of each window if its carbon can also become graphite with no barrier": {"rev-vdW-DF2": "200 to 300 °C", "r²SCAN+rVV10": "225 to 325 °C", "optB88-vdW": "200 to 275 °C"}, "caveat": "Within rev-vdW-DF2's window, a long dose of the precursor by itself favours solid C. It might go on decomposing on that solid, which the model can't show, so a real window may end far lower.", "solids_within_a_cycle": "At 300 °C rev-vdW-DF2 favours solid C after Ru(EtCp)(dmpd), by 0.43 eV an atom; and RuO2 after O2, by 0.68 eV an atom. The model keeps such atoms on top, for another dose to remove, so a real film may be less pure, or that solid."}}